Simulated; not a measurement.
{"formula": "Fe2CoPd5", "space_group": "Pbam", "property": "relaxed structure and formation energy", "method": {"name": "r²SCAN", "program": "dft", "known_error": "On magnetic metals in our tests, it missed measured formation enthalpies by 0.08 eV per atom and volumes by 2% on average. Its competing phases and elements may have used any of our builds. Put on one zero, their energies agreed within 0.13 meV per atom in nine of ten, but about one magnetic run in fifty ended in another state."}, "notes": ["A learned potential took the relaxation's first steps, and DFT finished it. No distortion of lower symmetry was looked for, except any that an order of spins or orbitals brings, so the crystal may be unstable against one.", "The hull is built from a list of measured and predicted phases of these elements, in the same method. Most of those were relaxed by a learned potential and then loosely by DFT, which in a few left the potential's cell as it was.", "In our tests the cohesive energies of 22 transition metals missed by 0.4 eV per atom on average, and a compound carries its elements' errors in proportion.", "The states at the Fermi level are averaged over about 0.1 eV.", "A label such as Pd1 counts that element's sites, in the structure's order.", "Our list of phases has no other structure of this formula, so none was compared.", "r²SCAN puts the magnetic metals Cr, Fe and Co too low in energy beside many of their compounds, so one that has been made can seem unstable, most of all where that element is among its competing phases. In our tests, the formation energies of CoSb, Co₂P, Zr₂Co, HfCo₂, FeGe, FeSi and Cr₃Si lay about 0.1 to 0.2 eV per atom above measured ones, but those of Pt's alloys with Cr or Fe (CrPt₃, FePt, FePt₃ and Fe₃Pt) lay about as far below.", "r²SCAN can give a metal moments that are too large, or that the real one lacks, and can choose the wrong order."], "structure": {"cell": {"a": 5.4, "b": 10.804, "c": 3.81}, "sites": [["Fe", "4g", 0.2485, 0.1217, 0], ["Co", "2b", 0, 0, 0.5], ["Pd", "2d", 0, 0.5, 0.5], ["Pd", "4g", 0.2378, 0.8801, 0], ["Pd", "4h", 0.0131, 0.2455, 0.5]], "relaxed_in": "r²SCAN", "before_relaxation": {"source": "a calculated one from the Alexandria database", "space_group": "Pbam", "cell": {"a": 5.455, "b": 10.894, "c": 3.823}, "sites": [["Fe", "4g", 0.2484, 0.1218, 0], ["Co", "2b", 0, 0, 0.5], ["Pd", "2d", 0, 0.5, 0.5], ["Pd", "4g", 0.236, 0.8809, 0], ["Pd", "4h", 0.013, 0.2455, 0.5]]}}, "values": {"formation_energy_eV_per_atom": -0.122, "energy_above_hull_meV_per_atom": 36, "cohesive_energy_eV_per_atom": 4.44, "band_gap_eV": 0.0, "states_at_fermi_level_per_eV_per_atom": 0.46, "unenhanced_sommerfeld_coefficient_mJ_per_K2_per_mol_of_atoms": 1.09, "density_g_per_cm3": 10.5, "volume_Å3_per_atom": 13.89, "magnetic_order": "ferromagnetic", "kind_of_order_is_decided_in_this_method": true, "net_moment_μB_per_formula_unit": 10.32, "dimensions_of_bonding": 3, "is_polar": false, "nearest_neighbours_Å": {"Fe–Pd": 2.61, "Co–Pd": 2.64}, "neighbours": {"Fe": "10 Pd at 2.61 to 2.79 Å and 2 Co at 2.68 Å [cuboctahedron]", "Co": "8 Pd (4 at 2.64, 2 at 2.65 and 2 at 2.70 Å) and 4 Fe at 2.68 Å [cuboctahedron]", "Pd1": "4 Fe at 2.68 Å, 2 Co at 2.70 Å and 6 Pd (4 at 2.70 and 2 at 2.75 Å) [cuboctahedron]", "Pd2": "4 Fe at 2.61 to 2.79 Å, 2 Co at 2.64 Å and 6 Pd (4 at 2.70 and 2 at 2.75 Å) [cuboctahedron]", "Pd3": "4 Fe (2 at 2.65 and 2 at 2.78 Å), 1 Co at 2.65 Å and 7 Pd (4 at 2.70 and 3 at 2.75 Å) [cuboctahedron]"}, "shortest_distances_of_other_pairs_Å": {"Fe–Fe": 3.76, "Co–Co": 3.81}, "lowest_mixture_of_other_formulas": [{"formula": "Fe2Pd7", "space_group": "Fmmm", "share_of_atoms": 0.804, "formation_energy_eV_per_atom": -0.157, "structure_is_by_analogy": true}, {"formula": "Fe3Co4", "space_group": "I4/mmm", "share_of_atoms": 0.167, "formation_energy_eV_per_atom": -0.189, "structure_is_from": "Alexandria"}, {"formula": "Co", "share_of_atoms": 0.03}], "energy_above_that_mixture_meV_per_atom": 36}, "notes_on_the_results": {"notes": ["The formation energy is relative to ferromagnetic bcc Fe, ferromagnetic fcc Co (lower in r²SCAN than its usual form) and fcc Pd (ferromagnetic in r²SCAN, unlike the real metal; the moments lower that metal by about 10 meV per Pd atom)."]}, "run_times": {"relaxation_and_ground_state": ["The learned potential PET-OMat, first guess at the structure, which DFT may not use (16 atoms): 10 s on 4 vCPUs (AMD EPYC).", "r²SCAN single point, 2 runs (16 atoms): 16 s (140 k-points, light settings) and 20 s (48 k-points, spin-polarised) on 4 vCPUs (Intel Xeon).", "r²SCAN single point, 25 runs (spin-polarised): from 14 s (16 atoms, 140 k-points, light settings) to 5.7 min (32 atoms, 96 k-points, light settings) on 16 vCPUs, summing to 27 min.", "r²SCAN relaxation, 4 runs (spin-polarised): from 17 s (16 atoms, 180 k-points, 5 steps) to 3.0 min (32 atoms, 96 k-points, 7 steps) on 16 vCPUs, summing to 5.9 min.", "r²SCAN single point with band energies (16 atoms, 420 k-points, bands at 202 k-points, spin-polarised): 2.6 min on 16 vCPUs (Intel Xeon).", "Together these used 9.4 vCPU-hours."]}}